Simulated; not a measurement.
{"formula": "Rb3Bi3SnS8", "space_group": "R-3m", "property": "band gap", "method": {"name": "HSE06, without phonons or spin–orbit coupling, but for the values that name the coupling", "program": "dft", "known_error": "In our tests on 150 semiconductors to which it gave 1 to 4 eV, HSE06 missed the measured gap by 0.3 eV on average, and was up to about 1 eV too narrow in ionic ones."}, "notes": ["HSE06's band edges were sought on its k-mesh, at points where the ground state's bands lie at or near their edges, and where its own levels pointed to a narrower gap. So a place that symmetry doesn't fix is usually taken from those bands, and is only rough.", "The change that spin–orbit coupling makes to the gap is from HSE06 made self-consistent with it.", "In our tests on 16 gaps under 4 eV, HSE06 with the coupling was 0.2 eV narrower than measured on average, and it can be 1 eV narrower in an ionic crystal.", "Coordinates of k are in the reciprocal axes of the conventional cell."], "values": {"band_gap_eV": 1.87, "gap_type": "indirect", "valence_top_at": "zone-boundary point k = (0.5, 0, 0.5)", "conduction_bottom_at": "Γ", "least_direct_gap_eV": 2.47, "least_direct_gap_at": "near k = (0.16, 0.16, 0)", "band_gap_with_spin_orbit_eV": 1.73, "least_direct_gap_with_spin_orbit_eV": 2.25}, "structure": {"cell": {"a": 8.053, "c": 23.528}, "sites": [["Rb", "9d", 0.5, 0, 0.5], ["Bi", "9e", 0.5, 0, 0], ["Sn", "3a", 0, 0, 0], ["S", "6c", 0, 0, 0.2656], ["S", "18h", 0.1533, 0.8467, 0.063]], "relaxed_in": "r²SCAN+rVV10", "starting_structure": "a calculated one from the Alexandria database"}, "ground_state": {"method": "r²SCAN+rVV10", "program": "dft", "energy_above_hull_meV_per_atom": 16, "band_gap_eV": 1.32, "band_gap_with_spin_orbit_eV": 1.31, "magnetic_order": "none"}, "run_times": {"this_property": ["HSE06 single point with band energies, 2 runs (15 atoms): 6 s (2×2×2 k-mesh, bands at 1 k-point) and 34 s (50 k-points, bands at 3 k-points) on 16 vCPUs (AMD EPYC).", "HSE06+SOC single point with band energies (15 atoms, 2×2×2 k-mesh, bands at 1 k-point): 31 s on 16 vCPUs (AMD EPYC).", "Together these used 19 vCPU-minutes."]}}